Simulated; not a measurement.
{"formula": "ScMn6Sn4Ge2", "space_group": "P6/mmm", "property": "magnetic ground state among collinear orders", "method": {"name": "r²SCAN", "program": "dft", "known_error": "On metals of V to Ni other than oxides and halides in our tests, it told rightly whether a magnet has a net moment or is an antiferromagnet in 82 of 96, made strong magnets' net moments 14% too large on average, and gave moments to 13 of 22 that have no magnetic order. Its competing phases and elements may have used any of our builds. Put on one zero, their energies agreed within 0.13 meV per atom in nine of ten, but about one magnetic run in fifty ended in another state."}, "notes": ["The moments are spins alone, and a site's is that within a sphere whose radius is about 0.4 of its atom's shortest bond.", "A label such as Sn1 counts that element's sites, in the structure's order.", "The values with spin–orbit coupling rest on a further run, with no atom moved and the spins started along c. All the others leave it out.", "r²SCAN puts grey tin, the reference for Sn, about 0.1 eV per atom too far below white tin, the metal (against the real difference in Mehl et al., arXiv:2010.07168). So a metal's formation energy can be about 0.1 eV too high for each Sn atom, as our fit to measured intermetallics also finds, with a wide scatter. That changes its energy above the hull only where elemental Sn is a competing phase.", "Plain r²SCAN's moments in the antiferromagnetic metals that we tested were about right where the measured ones are large, but 1 to 2 μB too high where those are about 2 μB or less. Plain r²SCAN also gives moments, small or large, to many metals that have no magnetic order.", "r²SCAN's large moments on Mn made several metals' volumes over 5% too large in our tests."], "caution": "Some of these results are doubtful; see the notes after them.", "values": {"magnetic_order": "antiferromagnetic", "kind_of_order_is_decided_in_this_method": true, "net_moment_μB_per_formula_unit": 0.0, "site_moments_μB": {"Sc": [0.07, -0.07], "Mn": [3.41, -3.41, 3.26, -3.26], "Sn1": [0.1, -0.1, 0.05, -0.05], "Sn2": [0.05, -0.05], "Ge": [0.13, -0.13, 0.06, -0.06]}, "with_spin_orbit": {"sizes_of_spin_moments_μB": {"Mn": {"from": 3.26, "to": 3.41}}}, "without_it_on_the_same_k_points": {"sizes_of_spin_moments_μB": {"Mn": {"from": 3.26, "to": 3.41}}}, "list_of_orders": [{"order": "the ground state's order (spins opposed in 1/3 of the Mn–Mn pairs at 2.75 Å, none at 3.98 Å, none at 4.72 Å and 2/3 at 4.77 Å)", "energy_meV_per_magnetic_atom": -14.1}, {"order": "parallel spins", "energy_meV_per_magnetic_atom": 0}, {"order": "spins opposed in none of the Mn–Mn pairs at 2.75 Å, all at 3.98 Å, none at 4.72 Å and none at 4.77 Å", "energy_meV_per_magnetic_atom": 14.7}, {"order": "spins opposed in none of the Mn–Mn pairs at 2.75 Å, all at 3.98 Å, all at 4.72 Å and none at 4.77 Å", "energy_meV_per_magnetic_atom": 28}]}, "structure": {"cell": {"a": 5.474, "c": 8.677}, "sites": [["Sc", "1a", 0, 0, 0], ["Mn", "6i", 0.5, 0, 0.2296], ["Sn", "2d", "1/3", "2/3", 0.5], ["Sn", "2e", 0, 0, 0.3315], ["Ge", "2c", "1/3", "2/3", 0]], "relaxed_in": "r²SCAN", "starting_structure": "a calculated one from the Materials Project"}, "ground_state": {"method": "r²SCAN", "program": "dft", "energy_above_hull_meV_per_atom": 13}, "notes_on_the_results": {"notes": ["By their coarse meshes of k-points, the list's energies can be several meV off.", "Spins are opposed in 1/3 of the Mn–Mn pairs at 2.74 Å. The spins form (100) layers 2.4 Å apart, two up and two down.", "This is the lowest state found from 13 collinear starts. The list's distances and energies, per Mn, are from rougher runs with fewer k-points, on the structure relaxed from parallel spins. With the two compared states relaxed and with the full k-points, this state lies 17.0 meV per Mn below parallel spins. The list leaves out further states, from +32 up.", "In its magnetic order, a distortion strains the crystal by up to 0.4% and shifts atoms by up to 0.05 Å, which is averaged out in the structure that is given."]}}